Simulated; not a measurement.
{"formula": "CsRbVS3", "space_group": "C2/m", "property": "electric field gradients and quadrupole couplings", "method": {"name": "r²SCAN+rVV10", "program": "dft", "known_error": "In our tests on 74 crystals, 83 quadrupole couplings of various elements lay typically 10% from the measured ones, and within 25% four times in five, though small ones can be far off."}, "notes": ["The gradients are for atoms at rest. Vzz is the tensor's principal value of largest size. A coupling is the size of eQVzz/h, for the isotope's tabulated quadrupole moment Q (Stone, IAEA, INDC(NDS)-0833, 2021). A site's number counts its element's sites in the structure's order."], "caution": "Some of these results are doubtful; see the notes after them.", "structure": {"cell": {"a": 13.49, "b": 7.053, "c": 9.813, "beta": 127.01}, "sites": [["Cs", "4i", 0.2077, 0, 0.8191], ["Rb", "4i", 0.4192, 0, 0.6483], ["V", "4i", 0.108, 0, 0.1674], ["S", "4g", 0, 0.2478, 0], ["S", "4i", 0.1107, 0, 0.3877], ["S", "4i", 0.2926, 0, 0.236]], "relaxed_in": "r²SCAN+rVV10", "starting_structure": "a calculated one from the Open Quantum Materials Database"}, "values": {"sites": {"Cs": {"Vzz_1e21_V_per_m2": 2.46, "asymmetry": 0.13, "isotope": "133Cs", "quadrupole_coupling_size_MHz": 0.204, "highest_NQR_line_MHz": 0.044}, "Rb": {"Vzz_1e21_V_per_m2": -2.29, "asymmetry": 0.85, "isotope": "87Rb", "quadrupole_coupling_size_MHz": 7.4, "highest_NQR_line_MHz": 4.12}, "V": {"Vzz_1e21_V_per_m2": 5.57, "asymmetry": 0.62, "Vzz_axis": "at 34° to its shortest bond (to S)", "isotope": "51V", "quadrupole_coupling_size_MHz": 7.0, "highest_NQR_line_MHz": 1.44}, "S1": {"Vzz_1e21_V_per_m2": -1.87, "asymmetry": 0.9, "isotope": "33S", "quadrupole_coupling_size_MHz": 3.14, "highest_NQR_line_MHz": 1.77}, "S2": {"Vzz_1e21_V_per_m2": 2.03, "asymmetry": 0.54, "isotope": "33S", "quadrupole_coupling_size_MHz": 3.4, "highest_NQR_line_MHz": 1.78}, "S3": {"Vzz_1e21_V_per_m2": 1.53, "asymmetry": 0.92, "isotope": "33S", "quadrupole_coupling_size_MHz": 2.57, "highest_NQR_line_MHz": 1.45}}}, "ground_state": {"method": "r²SCAN+rVV10", "program": "dft", "energy_above_hull_meV_per_atom": 0, "magnetic_order": "none"}, "notes_on_the_results": {"notes": ["By Löwdin's projections, V's d orbitals hold 3.77 electrons, and dxy + dx²−y² − (dxz + dyz)/2 − dz² is +0.46, with z along the axis of Vzz. These counts move charge from anions to cations, so they compare only between sites with like neighbours, and to about 0.03 electron. A positive imbalance makes Vzz more positive, but uneven p orbitals, which aren't counted, often outweigh it.", "Where the asymmetry is near 1, Vzz's sign and axis say little.", "The remaining notes are on the crystal's structure and ground state.", "The crystal's relaxation began in space group P-1 with 12 atoms in the primitive cell, and ended within 0.03 Å of the higher symmetry of space group C2/m.", "At its size, the gap in r²SCAN+rVV10 is typically 20 to 40% too narrow, by our tests, and can be under half the real one."]}, "run_times": {"this_property": ["r²SCAN+rVV10 single point with electric field gradients (12 atoms, 120 k-points): 19 s on 16 vCPUs (Intel Xeon).", "r²SCAN+rVV10 single point (12 atoms, 120 k-points): 36 s on 16 vCPUs (Intel Xeon).", "Together these used 15 vCPU-minutes."]}}